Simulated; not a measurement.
{"formula": "Tl3CeSb2S6", "space_group": "C2/m", "property": "electric field gradients and quadrupole couplings", "method": {"name": "r²SCAN+rVV10", "program": "dft", "known_error": "In our tests on 74 crystals, none a known magnet or with a U, 83 quadrupole couplings lay typically 10% from the measured ones, but small ones can be far off, and in four salts with nearly degenerate d orbitals Fe's Mössbauer splittings were mostly 1.6 to 3 times too large."}, "notes": ["Spin–orbit coupling is left out, which can move the gradients at and beside Tl, Ce and Sb. In our tests it moved some heavy elements' by next to nothing, and Bi's in Bi₂Se₃ by over half.", "The gradients are those of the magnetic state, whose order, uneven filling of the orbitals or slight distortion can give a site a gradient or an asymmetry that the structure's symmetry forbids.", "The remaining notes are on the crystal's structure and ground state.", "r²SCAN leaves the 4f electron of trivalent Ce at the Fermi level, which can make an insulator a metal. A partly filled 4f shell has several states in r²SCAN, and a calculation can end in one that is up to 0.1 eV per atom above the lowest.", "r²SCAN+rVV10 can give a metal moments that are too large, or that the real one lacks, and can choose the wrong order."], "caution": "Some of these results are doubtful; see the notes after them.", "structure": {"cell": {"a": 7.065, "b": 12.2, "c": 7.706, "beta": 107.7}, "sites": [["Tl", "2a", 0, 0, 0], ["Tl", "4g", 0, 0.3356, 0], ["Ce", "2d", 0, 0.5, 0.5], ["Sb", "4h", 0, 0.166, 0.5], ["S", "4i", 0.2239, 0, 0.7019], ["S", "8j", 0.241, 0.3292, 0.7074]], "relaxed_in": "r²SCAN+rVV10", "starting_structure": "a calculated one from the Alexandria database"}, "values": {"sites": null}, "ground_state": {"method": "r²SCAN+rVV10", "program": "dft", "energy_above_hull_meV_per_atom": 31, "magnetic_order": "ferromagnetic", "kind_of_order_is_decided_in_this_method": false}, "notes_on_the_results": {"notes": ["The gradients are for atoms at rest. Vzz is the tensor's principal value of largest size, in 10²¹ V/m², and η its asymmetry. C_Q is the size of eQVzz/h, for ¹²¹Sb, which has spin 5/2 and Q = −543 mb (Stone, IAEA, INDC(NDS)-0833, 2021). A site's number counts its element's sites in the structure's order. None is given as a value, since a gradient at Sb didn't settle.", "The gradient at Sb didn't settle, since its Vzz of about −1.30 changes by 0.53 on a coarser mesh of k-points.", "Vzz at other sites: Tl1 −7.46, Tl2 −7.23, Ce +5.58, S1 −7.40, S2 −7.20. Vzz at Ce is unsure, since the f shell may be partly filled, and this calculation can't be relied on for which of its orbitals are filled.", "At another element's site that isn't called unsure, a coarser mesh of k-points may change the gradient by up to a quarter, or by 0.04 × 10²¹ V/m² where it is small.", "The remaining notes are on the crystal's structure and ground state.", "The magnetic order is undecided, since the lowest states are too close to rank with confidence.", "The magnetic order is in doubt, since the runs that ranked the orders may have filled the orbitals differently.", "The ground state's Fermi level lies about 0.2 eV above a gap of about 0.9 eV, with 1 electron between them for every 12 atoms.", "Spin–orbit coupling takes the ground state's density of states at the Fermi level from 0.04 to 0.23 per eV per atom."]}, "run_times": {"this_property": ["r²SCAN+rVV10 single point with electric field gradients, 4 runs (12 atoms, spin-polarised): from 2.0 min to 7.3 min (both of those: 294 k-points) on 16 vCPUs, summing to 16 min."]}}